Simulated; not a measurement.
{"formula": "NiCrSe4", "space_group": "C2/m", "property": "relaxed structure and formation energy", "method": {"name": "r²SCAN+rVV10", "program": "dft", "known_error": "On layered crystals in our tests, it missed measured formation enthalpies by 0.08 eV per atom and volumes by 1.9% on average. Its competing phases and elements may have used any of our builds. Put on one zero, their energies agreed within 0.13 meV per atom in nine of ten, but about one magnetic run in fifty ended in another state."}, "notes": ["A learned potential took the relaxation's first steps, and DFT finished it. No distortion of lower symmetry was looked for, except any that an order of spins or orbitals brings, so the crystal may be unstable against one.", "The hull is built from a list of measured and predicted phases of these elements, in the same method. Most of those were relaxed by a learned potential and then loosely by DFT, which in a few left the potential's cell as it was.", "In our tests the cohesive energies of 22 transition metals missed by 0.4 eV per atom on average, and a compound carries its elements' errors in proportion.", "The states at the Fermi level are averaged over about 0.1 eV.", "A label such as Se1 counts that element's sites, in the structure's order.", "Our list of phases has no other structure of this formula, so none was compared.", "Without a U, r²SCAN+rVV10 can turn an insulating sulfide or selenide with moments into a metal, as r²SCAN did GaV₄S₈ in our tests, though most such metals had no gap in HSE06 either.", "r²SCAN+rVV10 can give a metal moments that are too large, or that the real one lacks, and can choose the wrong order."], "structure": {"cell": {"a": 12.417, "b": 3.531, "c": 6.151, "beta": 119.59}, "sites": [["Ni", "2a", 0, 0, 0], ["Cr", "2d", 0, 0.5, 0.5], ["Se", "4i", 0.125, 0, 0.4492], ["Se", "4i", 0.38, 0, 0.0364]], "relaxed_in": "r²SCAN+rVV10", "before_relaxation": {"source": "a calculated one from the Alexandria database", "space_group": "C2/m", "cell": {"a": 12.661, "b": 3.556, "c": 6.137, "beta": 118.52}, "sites": [["Ni", "2a", 0, 0, 0], ["Cr", "2d", 0, 0.5, 0.5], ["Se", "4i", 0.1236, 0, 0.4496], ["Se", "4i", 0.3816, 0, 0.0404]]}}, "values": {"formation_energy_eV_per_atom": -0.47, "energy_above_hull_meV_per_atom": 51, "cohesive_energy_eV_per_atom": 3.71, "band_gap_eV": 0.0, "states_at_fermi_level_per_eV_per_atom": 0.38, "unenhanced_sommerfeld_coefficient_mJ_per_K2_per_mol_of_atoms": 0.9, "density_g_per_cm3": 6.04, "volume_Å3_per_atom": 19.54, "magnetic_order": "antiferromagnetic", "kind_of_order_is_decided_in_this_method": true, "net_moment_μB_per_formula_unit": 0.0, "dimensions_of_bonding": 2, "is_polar": false, "nearest_neighbours_Å": {"Ni–Se": 2.39, "Cr–Se": 2.47}, "neighbours": {"Ni": "6 Se (4 at 2.39 and 2 at 2.41 Å) [NiSe₆ octahedron, angles 85 to 95°]", "Cr": "6 Se (4 at 2.47 and 2 at 2.48 Å) [CrSe₆ octahedron, angles 85 to 95°]", "Se1": "1 Ni at 2.41 Å and 2 Cr at 2.47 Å", "Se2": "2 Ni at 2.39 Å and 1 Cr at 2.48 Å"}, "shortest_distances_of_other_pairs_Å": {"Ni–Ni": 3.53, "Cr–Cr": 3.53, "Ni–Cr": 3.55}, "lowest_mixture_of_other_formulas": [{"formula": "NiSe2", "space_group": "Pa-3", "share_of_atoms": 0.5, "formation_energy_eV_per_atom": -0.346, "structure_is_from": "the Materials Project"}, {"formula": "Cr2Se3", "space_group": "R-3", "share_of_atoms": 0.417, "formation_energy_eV_per_atom": -0.834, "structure_is_from": "the Materials Project"}, {"formula": "Se", "share_of_atoms": 0.083}], "energy_above_that_mixture_meV_per_atom": 51}, "notes_on_the_results": {"notes": ["Through its 6 Se, Ni shares edges with 2 Ni and 4 Cr. Through its 6 Se, Cr shares edges with 4 Ni and 2 Cr.", "The strongest bonds, judged by their lengths, form layers, and the shortest contact between those is Se–Se at 3.35 Å.", "The formation energy is relative to ferromagnetic fcc Ni, antiferromagnetic bcc Cr and trigonal Se."]}, "run_times": {"relaxation_and_ground_state": ["The learned potential PET-OMat, first guess at the structure, which DFT may not use (6 atoms): 8 s on 4 vCPUs (Intel Xeon).", "r²SCAN+rVV10 single point, 2 runs (6 atoms): 16 s (80 k-points, spin-polarised) and 17 s (384 k-points, light settings) on 4 vCPUs (Intel Xeon).", "r²SCAN+rVV10 single point, 16 runs (spin-polarised, light settings): from 5 s (6 atoms, 480 k-points) to 67 s (24 atoms, 120 k-points) on 16 vCPUs, summing to 5.3 min.", "r²SCAN+rVV10 relaxation, 3 runs (spin-polarised): from 12 s (6 atoms, 324 k-points, 8 steps) to 88 s (12 atoms, 384 k-points, 6 steps) on 16 vCPUs, summing to 2.5 min.", "r²SCAN+rVV10 single point with band energies (12 atoms, 384 k-points, bands at 317 k-points, spin-polarised): 89 s on 16 vCPUs (Intel Xeon).", "Together these used 2.5 vCPU-hours."]}}